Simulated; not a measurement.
{"formula": "Bi4V2O11", "space_group": "P1", "property": "orbital make-up of the electronic states", "method": {"name": "r²SCAN, with Löwdin's projections of the states", "program": "our DFT code", "known_error": "In our tests on 61 crystals, our DFT code and VASP agreed within 0.05 eV on a centre and 1 point on a share nine times in ten, but another choice of orbitals often changes a share by 10 to 60% of itself, and typically moves a centre by 0.1 eV, or by 0.3 for an early metal's d and 0.7 for a metal's p."}, "notes": ["Our DFT code projects the states on free atoms' orbitals, made orthogonal by Löwdin's method, and our own script averages over energy, so counts and shares are approximate.", "A shell's centre is the mean energy of the middle 80% of its filled states, over all its element's atoms, and its marks are the means around their 10% and 90% points. Its count includes its share of the bonds, so a formally empty shell has one too.", "What a shell has below the lowest energy that is counted, as in the 2s bands of N, O and F, is left out, so its count can be short.", "Energies are from the valence-band top, and states are counted down to −12 eV, or −17 for Bi 6s. A shell may have gaps between its marks, so its centre is a mean and needn't be a level. Weight in a distant band can pull a mark far out, and the centre too.", "The shares of the highest filled and the lowest empty state are means over any states that are degenerate with them. Those within 0.3 eV can differ, since a flatter band nearby can outweigh that state.", "The rest of the states lies in shells that aren't named, such as most elements' outer s, or in no orbital, as between the atoms. Most metals' empty p shells aren't projected on, so their neighbours' counts and shares take in part of that weight.", "These states are calculated without spin–orbit coupling, which would split Bi 6p.", "The remaining notes are on the crystal's structure and ground state.", "With spin–orbit coupling a gap in r²SCAN is usually too narrow, so it needn't be nearer the real one than the gap without."], "caution": "The crystal's structure or ground state is in some doubt; see the notes after the results.", "structure": {"cell": {"a": 5.711, "b": 6.886, "c": 8.475, "alpha": 76.56, "beta": 75.04, "gamma": 69.87}, "sites": [["Bi", "1a", 0, 0, 0], ["Bi", "1a", 0.0736, 0.4235, 0.6472], ["Bi", "1a", 0.579, 0.604, 0.3436], ["Bi", "1a", 0.9062, -0.0051, 0.5398], ["V", "1a", 0.4451, 0.1384, 0.2945], ["V", "1a", 0.5839, 0.8214, 0.9024], ["O", "1a", 0.0208, 0.059, 0.7404], ["O", "1a", 0.1744, 0.0928, 0.2877], ["O", "1a", 0.217, 0.6985, 0.5122], ["O", "1a", 0.3456, 0.7186, 0.011], ["O", "1a", 0.4012, 0.297, 0.4414], ["O", "1a", 0.4439, 0.0746, 0.8564], ["O", "1a", 0.5894, 0.2403, 0.1142], ["O", "1a", 0.659, 0.8958, 0.3561], ["O", "1a", 0.7524, 0.7292, 0.7172], ["O", "1a", 0.7974, 0.7762, 0.0321], ["O", "1a", 0.8289, 0.4218, 0.5027]], "relaxed_in": "r²SCAN", "starting_structure": "a calculated one from the Alexandria database"}, "values": {"filled_shells": {"Bi 6s": {"electrons_per_atom": 1.7, "centre_eV": -7.86, "lower_mark_eV": -9.9, "upper_mark_eV": -0.9}, "Bi 6p": {"electrons_per_atom": 1.3, "centre_eV": -3.34, "lower_mark_eV": -4.7, "upper_mark_eV": -0.9}, "V 3d": {"electrons_per_atom": 3.0, "centre_eV": -3.36, "lower_mark_eV": -4.6, "upper_mark_eV": -1.7}, "O 2p": {"electrons_per_atom": 4.9, "centre_eV": -2.35, "lower_mark_eV": -4.6, "upper_mark_eV": -0.8}}, "shares_within_0.3_eV_of_the_valence_band_top_percent": {"O 2p": 72, "Bi 6s": 14, "Bi 6p": 9, "V 3d": 2, "the rest": 2}, "shares_within_0.3_eV_of_the_conduction_band_bottom_percent": {"V 3d": 60, "O 2p": 18, "Bi 6p": 17, "the rest": 4}, "shares_of_the_highest_filled_state_percent": {"O 2p": 72, "Bi 6s": 15, "Bi 6p": 9, "V 3d": 1, "the rest": 2}, "shares_of_the_lowest_empty_state_percent": {"V 3d": 62, "Bi 6p": 18, "O 2p": 15, "the rest": 5}}, "ground_state": {"method": "r²SCAN", "program": "our DFT code", "energy_above_hull_meV_per_atom": 80, "magnetic_order": "none"}, "notes_on_the_results": {"notes": ["The remaining notes are on the crystal's structure and ground state.", "Such an estimate is often off by about 10 meV per atom. The estimate rests on a structure that a learned potential relaxed, and DFT didn't.", "Another structure of this formula, one from the Materials Project in space group P2_1/c, lies 75 meV per atom below the crystal.", "Without spin–orbit coupling, a wide gap in r²SCAN of an oxide of Bi is typically within about 10% of the measured edge of absorption."]}, "run_times": {"this_property": ["Our DFT code, r²SCAN single point with density of states (17 atoms, 60 k-points, 693-point k-mesh for the density of states): 2.2 min on 16 vCPUs (Intel Xeon)."]}}